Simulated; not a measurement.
{"formula": "La3Se2S", "space_group": "Immm", "property": "orbital make-up of the electronic states", "method": {"name": "r²SCAN+rVV10, with Löwdin's projections of the states", "program": "our DFT code", "known_error": "In our tests on 61 crystals, our DFT code and VASP agreed within 0.05 eV on a centre and 1 point on a share nine times in ten, but another choice of orbitals often changes a share by 10 to 60% of itself, and typically moves a centre by 0.1 eV, or by 0.3 for an early metal's d and 0.7 for a metal's p."}, "notes": ["Our DFT code projects the states on free atoms' orbitals, made orthogonal by Löwdin's method, and our own script averages over energy, so counts and shares are approximate.", "A shell's centre is the mean energy of the middle 80% of its filled states, over all its element's atoms, and its marks are the means around their 10% and 90% points. Its count includes its share of the bonds, so a formally empty shell has one too.", "Energies are from the Fermi level, and states are counted down to −12 eV, or −17 for La 5d, Se 4p and S 3p. A shell may have gaps between its marks, so its centre is a mean and needn't be a level. Weight in a distant band can pull a mark far out, and the centre too.", "Densities of states are of both spins, and are converged to about 5%, except beside narrow peaks and in dips. Those at the Fermi level are averaged over about 0.1 eV, so beside a steep edge they take in its tail.", "The rest of the states lies in shells that aren't named, such as most elements' outer s, or in no orbital, as between the atoms. Most metals' empty p shells aren't projected on, so their neighbours' counts and shares take in part of that weight.", "The d shell of La is wide enough to take in part of the neighbours' states, so its weight in the filled states and at the Fermi level can be too high.", "The f shell of La is empty in the free atom, so its count is mixed in from other states, and its weight in the filled states and at the Fermi level depends much on the projection.", "These states are calculated without spin–orbit coupling, which would split Se 4p."], "caution": "The crystal's structure or ground state is in some doubt; see the notes after the results.", "structure": {"cell": {"a": 4.242, "b": 6.013, "c": 12.767}, "sites": [["La", "2a", 0, 0, 0], ["La", "4i", 0, 0, 0.3418], ["Se", "4j", 0.5, 0, 0.1697], ["S", "2d", 0.5, 0, 0.5]], "relaxed_in": "r²SCAN+rVV10", "starting_structure": "a calculated one from the Alexandria database"}, "values": {"filled_shells": {"La 5d": {"electrons_per_atom": 2.1, "centre_eV": null, "lower_mark_eV": null, "upper_mark_eV": -0.3}, "La 4f": {"electrons_per_atom": 0.2, "centre_eV": -2.31, "lower_mark_eV": -4.8, "upper_mark_eV": -0.1}, "Se 4p": {"electrons_per_atom": 4.4, "centre_eV": -4.43, "lower_mark_eV": -5.3, "upper_mark_eV": -3.7}, "S 3p": {"electrons_per_atom": 4.5, "centre_eV": -4.68, "lower_mark_eV": -5.4, "upper_mark_eV": -4.0}}, "states_at_the_fermi_level_per_eV_per_atom": 0.58, "mean_states_per_eV_per_atom_in_ranges_from_the_fermi_level": {"−1.5 to 0 eV": 0.32, "−0.3 to 0 eV": 0.51, "0 to 0.3 eV": 0.62, "0 to 1.5 eV": 1.12}, "shares_at_the_fermi_level_percent": {"La 5d": 71, "La 4f": 18, "Se 4p": 4, "S 3p": 2, "the rest": 6}, "states_at_the_fermi_level_per_eV_per_atom_of_its_element": {"La 5d": 0.83, "La 4f": 0.21, "Se 4p": 0.065, "S 3p": 0.061}}, "ground_state": {"method": "r²SCAN+rVV10", "program": "our DFT code", "energy_above_hull_meV_per_atom": 9, "magnetic_order": "none"}, "notes_on_the_results": {"notes": ["Part of La 5d lies far down, among the s bands, which pull its lower mark down to −9.3 eV, and can pull its centre too, which comes out at −3.32 eV, so neither is given as a value.", "Within 1.5 eV of the Fermi level the density of states, per eV and atom and averaged over about 0.1 eV, is highest (4.45) at the upper end of that range. Within 1.5 eV of the Fermi level it is lowest (0.12) at the lower end of that range.", "The remaining notes are on the crystal's structure and ground state.", "Another structure of this formula, one from OQMD in space group P-3m1, lies 6 meV per atom below the crystal."]}, "run_times": {"this_property": ["Our DFT code, r²SCAN+rVV10 single point with density of states (6 atoms, 9×9×9 k-mesh, 16×16×16 k-mesh for the density of states): 36 s on 16 vCPUs (AMD EPYC)."]}}